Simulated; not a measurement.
{"formula": "TlSrVS4", "space_group": "P2_1/m", "property": "band gap under pressure", "method": {"name": "r²SCAN+rVV10, from cells of slightly less and more volume with the shape and atoms relaxed, at 0 K", "program": "dft", "known_error": "In our tests of r²SCAN on nine mostly stiff crystals without moments, the gap's dE/d ln V was on average 1.0 eV from the measured one and its dE/dP 7 meV per GPa, though a soft crystal's error per GPa can be many times that."}, "notes": ["The slopes leave out spin–orbit coupling, which can change them.", "The remaining notes are on the crystal's structure and ground state.", "The gap in r²SCAN+rVV10 is typically 20 to 30% too narrow, by our tests."], "caution": "Some of these results are doubtful; see the notes after them.", "structure": {"cell": {"a": 6.704, "b": 6.593, "c": 8.633, "beta": 107.83}, "sites": [["Tl", "2e", 0.215, 0.25, 0.4307], ["Sr", "2e", 0.2661, 0.25, 0.9532], ["V", "2e", 0.6996, 0.25, 0.804], ["S", "2e", 0.8748, 0.25, 0.058], ["S", "2e", 0.899, 0.25, 0.6525], ["S", "4f", 0.5069, 0.0055, 0.2492]], "relaxed_in": "r²SCAN+rVV10", "starting_structure": "a calculated one from the Alexandria database"}, "values": {"gap_slope_with_pressure_meV_per_GPa": -55.8, "gap_slope_with_log_volume_eV": 1.36, "least_direct_gap_slope_with_log_volume_eV": 0.6, "hydrostatic_bulk_modulus_GPa": 24.3}, "ground_state": {"method": "r²SCAN+rVV10", "program": "dft", "energy_above_hull_meV_per_atom": 0, "band_gap_eV": 1.66, "band_gap_with_spin_orbit_eV": 1.65, "magnetic_order": "none"}, "notes_on_the_results": {"notes": ["With 2% less and more volume (steps of 0.02 in ln V), and the shape and atoms relaxed, the pressure changes by +0.50 and −0.47 GPa, which is a bulk modulus of 24.3 GPa. Each 1% of volume changes a by 0.56%, b by 0.29% and c by 0.07%, and the angles too.", "The r²SCAN+rVV10 gap changes by −27 meV when squeezed and by +27 meV when stretched, so dE/d ln V is 1.36 eV and dE/dP is −55.8 meV per GPa.", "The least direct gap changes by −10 meV when squeezed and by +13 meV when stretched, so its dE/d ln V is 0.60 eV and its dE/dP is −24.5 meV per GPa.", "A slope of under 1 eV in the volume is within the method's error, so even its sign is unsure."]}, "run_times": {"this_property": ["r²SCAN+rVV10 relaxation in a fixed cell, 9 runs (14 atoms, 96 k-points): from 5 s (1 step) to 18 s (6 steps) on 16 vCPUs (AMD EPYC), summing to 1.8 min.", "r²SCAN+rVV10 single point with band energies, 3 runs (14 atoms, 24 k-points, bands at 51 k-points): 5 to 9 s each on 16 vCPUs, summing to 22 s.", "Together these used 35 vCPU-minutes."]}}